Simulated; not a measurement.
{"formula": "Mn7SiO12", "space_group": "I4_1/acd", "property": "the elastic constants, and the bulk, shear and Young's moduli", "method": {"name": "small strains, starting from the crystal as relaxed in LAK", "program": "VASP 6.6.1", "run_in": "LAK", "as_run": ["VASP strained the relaxed crystal, in LAK."], "in_general": "The cell is strained slightly along each independent direction, its atoms are relaxed, and the elastic constants are read from the stresses, in the ground state's own method and magnetic order. The moduli are Hill's means for a dense polycrystal at 0 K. They say how a perfect crystal gives at first, and nothing of when it yields or breaks. Our DFT code, VASP or ABINIT gives the forces and stresses, and our own scripts fit the constants to them. Outside our DFT code they also relax the atoms, and they correct VASP's stress for its cutoff."}, "notes": ["VASP strained the relaxed crystal, in LAK."], "values": {"bulk_modulus_in_GPa": null, "shear_modulus_in_GPa": null, "Young's_modulus_in_GPa": null}, "structure": {"origin_choice": 2, "cell": {"a": 9.522, "c": 18.853}, "sites": [["Mn", "8b", 0, 0.25, 0.125], ["Mn", "16c", 0, 0, 0], ["Mn", "16e", 0.0347, 0, 0.25], ["Mn", "16f", 0.2323, 0.4823, 0.125], ["Si", "8a", 0, 0.25, 0.375], ["O", "32g", 0.0781, 0.1354, 0.9248], ["O", "32g", 0.1035, 0.1026, 0.6947], ["O", "32g", 0.1447, 0.0727, 0.0567]], "relaxed_in": "LAK", "starting_structure": "a measured one from the Crystallography Open Database"}, "notes_on_the_results": {"notes": ["Stiffness: no result. A strained cell's calculation didn't finish."]}, "run_times": {"this_calculation": ["The learned potential PET-OMat, finite-difference Hessian to precondition DFT's relaxation, 2 runs (80 atoms): 34 s each on 4 vCPUs (AMD EPYC).", "VASP, LAK relaxation in a fixed cell for the elastic constants, unfinished (80 atoms, 5×5×5 k-mesh, spin-polarised): 5.0 h on 32 vCPUs (AMD EPYC).", "Together these used 160 vCPU-hours."]}}